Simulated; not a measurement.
{"formula": "C23H29O4P", "space_group": "P1", "property": "band gap", "method": {"name": "HSE06, without phonons or spin–orbit coupling, but for the values that name the coupling", "program": "dft", "known_error": "In our tests on crystals of molecules or rare-gas atoms, HSE06's gap was 2 to 4.6 eV narrower than our G₀W₀'s and 3.8 narrower than one measured band gap, though 0.3 above one edge of absorption."}, "notes": ["Coordinates of k are in the reciprocal axes of the conventional cell."], "values": {"band_gap_eV": 5.25, "gap_type": "indirect, but nearly direct", "valence_top_at": "zone-boundary point k = (0.5, 0.5, 0.5)", "conduction_bottom_at": "zone-boundary point k = (0, 0.5, 0)", "least_direct_gap_eV": 5.27, "least_direct_gap_at": "zone-boundary point k = (0.5, 0.5, 0)", "band_gap_with_spin_orbit_eV": 5.25}, "structure": {"cell": {"a": 5.806, "b": 8.389, "c": 11.076, "alpha": 82.79, "beta": 86.83, "gamma": 80.71}, "sites": [["C", "1a", 0, 0, 0], ["C", "1a", -0.0119, 0.2299, 0.3452], ["C", "1a", 0.0142, 0.9907, 0.7828], ["C", "1a", 0.0358, 0.0772, 0.4345], ["C", "1a", 0.1059, 0.0324, 0.8858], ["C", "1a", 0.1813, 0.5055, 0.9767], ["C", "1a", 0.1939, 0.2907, 0.2827], ["C", "1a", 0.317, 0.4367, 0.0898], ["C", "1a", 0.3116, 0.5222, 0.6314], ["C", "1a", 0.376, 0.6746, 0.631], ["C", "1a", 0.4017, 0.5709, 0.1475], ["C", "1a", 0.4518, 0.3845, 0.6856], ["C", "1a", 0.5147, 0.3032, 0.061], ["C", "1a", 0.5818, 0.6903, 0.6844], ["C", "1a", 0.6557, 0.4003, 0.7408], ["C", "1a", 0.7093, 0.8827, 0.9091], ["C", "1a", 0.7213, 0.5525, 0.7404], ["C", "1a", 0.7884, 0.7043, 0.3511], ["C", "1a", 0.8025, 0.9237, 0.0117], ["C", "1a", 0.8138, 0.917, 0.794], ["C", "1a", 0.875, 0.9537, 0.4393], ["C", "1a", 0.9523, 0.8285, 0.3517], ["C", "1a", 0.9563, 0.2357, 0.4815], ["H", "1a", 0.0317, 0.595, -0.001], ["H", "1a", 0.0707, 0.0352, 0.0796], ["H", "1a", 0.0861, 0.2868, 0.5241], ["H", "1a", 0.1, 0.0159, 0.6948], ["H", "1a", 0.1286, 0.7672, 0.3747], ["H", "1a", 0.1188, 0.408, 0.9372], ["H", "1a", 0.1519, 0.5121, 0.5886], ["H", "1a", 0.2196, 0.0293, 0.4459], ["H", "1a", 0.2607, 0.0907, 0.8757], ["H", "1a", 0.2561, 0.6669, 0.1636], ["H", "1a", 0.2934, 0.5643, 0.9085], ["H", "1a", 0.2675, 0.782, 0.5892], ["H", "1a", 0.4469, 0.2083, 0.0212], ["H", "1a", 0.4074, 0.2643, 0.6825], ["H", "1a", 0.4854, 0.5238, 0.2329], ["H", "1a", 0.5291, 0.6238, 0.0851], ["H", "1a", 0.5541, 0.8246, 0.9181], ["H", "1a", 0.6096, 0.2488, 0.1417], ["H", "1a", 0.6364, 0.3544, -0.0057], ["H", "1a", 0.6114, 0.7642, 0.3289], ["H", "1a", 0.6957, 0.0145, 0.4235], ["H", "1a", 0.7198, 0.8971, 0.1006], ["H", "1a", 0.7777, 0.6322, 0.4399], ["H", "1a", 0.765, 0.2927, 0.7829], ["H", "1a", 0.7771, 0.2618, 0.5151], ["H", "1a", 0.8477, 0.6205, 0.2839], ["H", "1a", 0.8297, 0.2496, 0.2946], ["H", "1a", 0.8818, 0.5641, 0.7819], ["H", "1a", 0.9676, 0.8955, 0.261], ["P", "1a", 0.6719, 0.8867, 0.6604], ["O", "1a", 0.1393, 0.3664, 0.1713], ["O", "1a", 0.3849, 0.2735, 0.3266], ["O", "1a", 0.4776, 0.0181, 0.6227], ["O", "1a", 0.8818, 0.8661, 0.5621]], "relaxed_in": "r²SCAN+rVV10", "starting_structure": "a measured one from the Crystallography Open Database"}, "ground_state": {"method": "r²SCAN+rVV10", "program": "dft", "energy_above_hull_meV_per_atom": 155, "band_gap_eV": 4.4, "magnetic_order": "none"}, "notes_on_the_results": {"notes": ["Spin–orbit coupling doesn't change the gap in r²SCAN on this structure, and so is taken not to change HSE06's.", "The remaining notes are on the crystal's structure and ground state.", "Its volume ends 5% smaller than in the measured structure from which it began. The calculation leaves out thermal and zero-point expansion."]}, "run_times": {"this_property": ["HSE06 single point with band energies (57 atoms, 12 k-points, bands at 6 k-points): 45 s on 16 vCPUs (AMD EPYC).", "r²SCAN single point, 2 runs (57 atoms): 12 s (24 k-points) and 28 s (84 k-points) on 16 vCPUs (AMD EPYC).", "r²SCAN single point with band energies, 3 runs (57 atoms, 24 k-points): from 21 s (bands at 15 k-points) to 64 s (bands at 110 k-points) on 16 vCPUs, summing to 2.0 min.", "r²SCAN+SOC single point with band energies (57 atoms, 24 k-points, with a search for the band edges over many further k-points): 5.3 min on 16 vCPUs (Intel Xeon).", "Together these used 2.3 vCPU-hours.", "Of these, the runs added for a study of the band edges with spin–orbit coupling (methods run: r²SCAN, r²SCAN+SOC) used 2.1 vCPU-hours.", "A calculation may also rest on runs that weren't added for it."]}}